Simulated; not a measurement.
{"formula": "SrCaMo2O8", "space_group": "I-4m2", "property": "Raman spectrum", "method": {"name": "harmonic modes at Γ, from force constants, Born charges and Raman tensors by perturbation theory in r²SCAN, with Placzek's formula for a powder's areas at 532 nm and 300 K, off resonance", "program": "The DFT code, with our own scripts for the modes, their symmetries and their areas", "known_error": "In our tests on 40 insulators, half of 110 measured Raman lines were met within 1.4%, and nine in ten within 7%; the line of largest area was the one that is measured strongest in 8 of 10 crystals (whose spectra we took from memory), and no efficiency was set against a measured one."}, "notes": ["Strongest means of largest area. Widths aren't calculated, and a narrow line may stand taller.", "Only a few kinds of bond are examined in naming a mode's motion, so it may also stretch others.", "Polar modes are given at their transverse frequencies, with only the Raman area that is scattered within about 15 cm⁻¹ of those. Their longitudinal and oblique waves scatter at other frequencies, and are left out of the lines, the total and the shares.", "Stability away from Γ wasn't calculated.", "The remaining notes are on the crystal's structure and ground state.", "In a wide-gap oxide of Ti, V, Nb, Ta, Mo or W, the gap in r²SCAN is typically 0 to 15% below the measured edge of absorption, by our tests."], "caution": "Some of these results are doubtful; see the notes after them.", "values": {"lines_allowed_by_symmetry": 22, "strongest_line_cm-1": 328, "strongest_line_percent_of_area": 22, "strongest_line_efficiency_1e-9_per_cm_per_sr": 120, "total_efficiency_1e-9_per_cm_per_sr": 560, "lines": [{"frequency_cm-1": 82, "symmetry": "E", "area_percent_of_strongest": 3, "kinetic_energy_and_motion": "O 58%, Sr 23%; turns MoO₄ groups"}, {"frequency_cm-1": 93, "symmetry": "E", "area_percent_of_strongest": 5, "kinetic_energy_and_motion": "O 52%, Mo 44%; shifts MoO₄ groups"}, {"frequency_cm-1": 116, "symmetry": "B2", "area_percent_of_strongest": 3, "kinetic_energy_and_motion": "Mo 47%, O 26%, Sr 22%; shifts MoO₄ groups"}, {"frequency_cm-1": 160, "symmetry": "B2", "area_percent_of_strongest": 5, "kinetic_energy_and_motion": "Ca 80%"}, {"frequency_cm-1": 167, "symmetry": "E", "area_percent_of_strongest": 4, "kinetic_energy_and_motion": "Ca 41%, O 33%, Mo 16%"}, {"frequency_cm-1": 187, "symmetry": "B2", "area_percent_of_strongest": 2, "kinetic_energy_and_motion": "Sr 54%, O 23%, Mo 21%"}, {"frequency_cm-1": 197, "symmetry": "E", "area_percent_of_strongest": 7, "kinetic_energy_and_motion": "O 58%, Ca 34%"}, {"frequency_cm-1": 206, "symmetry": "E", "area_percent_of_strongest": 11, "kinetic_energy_and_motion": "Sr 44%, O 41%"}, {"frequency_cm-1": 272, "symmetry": "B1", "area_percent_of_strongest": 53, "kinetic_energy_and_motion": "O 100%; bends MoO₄ groups"}, {"frequency_cm-1": 282, "symmetry": "E", "area_percent_of_strongest": "<1", "kinetic_energy_and_motion": "O 82%, Mo 17%; bends MoO₄ groups"}, {"frequency_cm-1": 328, "symmetry": "A1", "area_percent_of_strongest": 100, "kinetic_energy_and_motion": "O 100%; bends MoO₄ groups"}, {"frequency_cm-1": 329, "symmetry": "B1", "area_percent_of_strongest": "<1", "kinetic_energy_and_motion": "O 100%; bends MoO₄ groups"}, {"frequency_cm-1": 343, "symmetry": "E", "area_percent_of_strongest": 7, "kinetic_energy_and_motion": "O 87%; bends MoO₄ groups"}, {"frequency_cm-1": 355, "symmetry": "B2", "area_percent_of_strongest": 1, "kinetic_energy_and_motion": "O 71%, Mo 25%; bends MoO₄ groups"}, {"frequency_cm-1": 377, "symmetry": "A1", "area_percent_of_strongest": "<1", "kinetic_energy_and_motion": "O 100%; bends MoO₄ groups"}, {"frequency_cm-1": 409, "symmetry": "B2", "area_percent_of_strongest": 11, "kinetic_energy_and_motion": "O 80%, Mo 18%; bends MoO₄ groups"}, {"frequency_cm-1": 826, "symmetry": "B2", "area_percent_of_strongest": 23, "kinetic_energy_and_motion": "O 78%, Mo 22%; stretches Mo–O antisymmetrically"}, {"frequency_cm-1": 831, "symmetry": "E", "area_percent_of_strongest": 10, "kinetic_energy_and_motion": "O 80%, Mo 20%; stretches Mo–O antisymmetrically"}, {"frequency_cm-1": 860, "symmetry": "B2", "area_percent_of_strongest": 9, "kinetic_energy_and_motion": "O 78%, Mo 21%; stretches Mo–O antisymmetrically"}, {"frequency_cm-1": 866, "symmetry": "E", "area_percent_of_strongest": 40, "kinetic_energy_and_motion": "O 81%, Mo 19%; stretches Mo–O antisymmetrically"}, {"frequency_cm-1": 922, "symmetry": "A1", "area_percent_of_strongest": 62, "kinetic_energy_and_motion": "O 100%; stretches Mo–O symmetrically"}, {"frequency_cm-1": 951, "symmetry": "A1", "area_percent_of_strongest": 96, "kinetic_energy_and_motion": "O 100%; stretches Mo–O symmetrically"}], "optical_modes_by_where_symmetry_allows_them": {"Raman": "4A1 + 2B1", "Raman and infrared": "7B2 + 9E", "neither Raman nor infrared": "2A2"}, "mean_electronic_permittivity": 3.11}, "structure": {"cell": {"a": 7.53, "c": 6.707}, "sites": [["Sr", "2a", 0, 0, 0], ["Ca", "2c", 0, 0.5, 0.25], ["Mo", "2b", 0, 0, 0.5], ["Mo", "2d", 0, 0.5, 0.75], ["O", "8i", 0.187, 0, 0.6598], ["O", "8i", 0.3184, 0, 0.084]], "relaxed_in": "r²SCAN", "starting_structure": "a calculated one from the Alexandria database"}, "ground_state": {"method": "r²SCAN", "program": "dft", "energy_above_hull_meV_per_atom": 51, "magnetic_order": "none"}, "notes_on_the_results": {"notes": ["The line at 951 cm⁻¹ is 96% as strong as the strongest, so a small error could make them change places.", "In the vibration at 328 cm⁻¹, with the largest move of an atom taken as 0.1 Å, the first-order changes of length include −0.03 to +0.10 Å for Ca–O (2.43 to 2.62 Å long, and changing most at 2.62) and −0.04 to +0.09 Å for Sr–O (2.46 to 2.68 Å long, and changing most at 2.68).", "For the three strongest lines, the sites with at least 15% of the kinetic energy are: O2 (55%) and O1 (45%) in the A1 line at 328 cm⁻¹; O2 (99%) in the A1 line at 951 cm⁻¹; O1 (99%) in the A1 line at 922 cm⁻¹. An element's sites are numbered in the structure's order."]}, "run_times": {"this_property": ["r²SCAN DFPT Γ-point phonons, permittivity and Born charges with their ground state (12 atoms, 45 k-points, further k-points of its own for the field's response): 24 s on 16 vCPUs (Intel Xeon).", "r²SCAN DFPT Raman tensors and χ⁽²⁾ with their ground state (12 atoms, 3×3×3 k-mesh, further k-points of its own for the field's response): 18 s on 16 vCPUs (AMD EPYC).", "Together these used 11 vCPU-minutes."]}}